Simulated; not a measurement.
{"formula": "La2Pt4ZnSb3", "space_group": "P-4m2", "property": "Mössbauer parameters", "of": {"nucleus": "121Sb"}, "method": {"name": "r²SCAN", "program": "dft", "known_error": "In our tests its isomer shifts missed 16 measured ones by 0.5 mm/s on average, and its quadrupole couplings missed 83 measured ones of various elements, three of them Sb's, by 10% in the median."}, "notes": ["The parameters are for atoms at rest. Velocities are for the γ ray of 37.13 keV. The coupling is eQVzz, for the ground level's tabulated quadrupole moment Q of −543 mb (Stone, IAEA, INDC(NDS)-0833, 2021). A site's number counts its element's sites in the structure's order.", "The isomer shift is against InSb, from the density at the nucleus by a straight line that is fitted to the measured shifts of 16 sites. In our tests that line put InSb itself at +0.47 mm/s, and not at zero. How well it ranks similar crystals hasn't been tested.", "Spin–orbit coupling is left out, which can move the gradients at and beside Pt and Sb. In our tests it moved some heavy elements' by next to nothing, and Bi's in Bi₂Se₃ by over half."], "values": {"sites": {"Sb1": {"isomer_shift_mm_per_s": 2.13, "quadrupole_coupling_mm_per_s": 2.57, "Vzz_1e21_V_per_m2": -5.86, "asymmetry": 0, "Vzz_axis": "along c"}, "Sb2": {"isomer_shift_mm_per_s": 2.11, "quadrupole_coupling_mm_per_s": 1.7, "Vzz_1e21_V_per_m2": -3.89, "asymmetry": 0.59, "Vzz_axis": "at right angles to c"}}, "mean_isomer_shift_mm_per_s": 2.12}, "structure": {"cell": {"a": 4.574, "c": 10.48}, "sites": [["La", "2g", 0, 0.5, 0.245], ["Pt", "1a", 0, 0, 0], ["Pt", "1b", 0.5, 0.5, 0], ["Pt", "2g", 0, 0.5, 0.6201], ["Zn", "1c", 0.5, 0.5, 0.5], ["Sb", "1d", 0, 0, 0.5], ["Sb", "2g", 0, 0.5, 0.8675]], "relaxed_in": "r²SCAN", "starting_structure": "a calculated one from the Alexandria database"}, "ground_state": {"method": "r²SCAN", "program": "dft", "energy_above_hull_meV_per_atom": 33, "magnetic_order": "none"}, "notes_on_the_results": {"notes": ["By Löwdin's projections, Sb1's valence shell holds 1.56 s and 3.66 p electrons, of which the p orbital along the axis of Vzz holds 1.21 electrons, and the two across it 1.22 each on average; Sb2's valence shell holds 1.54 s and 3.53 p electrons, of which the p orbital along the axis of Vzz holds 1.21 electrons, and the two across it 1.16 each on average. These counts move charge from anions to cations, so they compare only between sites with like neighbours, and to about 0.03 electron. In our tests an imbalance of under 0.2 electron followed the gradient poorly. In a few test crystals an s electron was worth about −19 mm/s of shift, and a p electron +1."]}, "run_times": {"this_property": ["r²SCAN single point with electric field gradients (10 atoms, 1,800 k-points): 46 s on 16 vCPUs (AMD EPYC).", "r²SCAN single point with electric field gradients (10 atoms, 800 k-points): 58 s on 4 vCPUs (AMD EPYC).", "r²SCAN single point (10 atoms, 384 k-points): 42 s on 4 vCPUs (AMD EPYC).", "Together these used 19 vCPU-minutes."]}}